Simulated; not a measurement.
{"formula": "V3Si", "space_group": "Pm-3n", "property": "the elastic constants, and the bulk, shear and Young's moduli", "method": {"name": "small strains, starting from the crystal as relaxed in PBE", "program": "our DFT code", "run_in": "PBE", "as_run": ["Our DFT code strained the relaxed crystal, in PBE."], "in_general": "The cell is strained slightly along each independent direction, its atoms are relaxed, and the elastic constants are read from the stresses, in the ground state's own method and magnetic order. The moduli are Hill's means for a dense polycrystal at 0 K. They say how a perfect crystal gives at first, and nothing of when it yields or breaks. Our DFT code, VASP or ABINIT gives the forces and stresses, and our own scripts fit the constants to them. Outside our DFT code they also relax the atoms, and they correct VASP's stress for its cutoff."}, "notes": ["Our DFT code strained the relaxed crystal, in PBE."], "values": {"bulk_modulus_in_GPa": 196, "shear_modulus_in_GPa": 50, "Young's_modulus_in_GPa": 139}, "structure": {"cell": {"a": 4.701}, "sites": [["V", "6c", 0.25, 0, 0.5], ["Si", "2a", 0, 0, 0]], "relaxed_in": "PBE", "starting_structure": "a measured one from the Crystallography Open Database"}, "notes_on_the_results": {"notes": ["Elastic constants in GPa (atoms relaxed under strains of about 2%): C₁₁ = 239, C₁₂ = 175, C₄₄ = 67.9.", "A polycrystal, by Hill's mean: bulk modulus 196 GPa, shear modulus 50.3 GPa, Young's modulus 139 GPa, Poisson's ratio 0.38."]}, "run_times": {"this_calculation": ["Our DFT code, PBE relaxation in a fixed cell for the elastic constants, 2 runs (8 atoms, 15×15×15 k-mesh): 54 s (6 steps) and 70 s (7 steps) on 16 vCPUs (AMD EPYC)."]}}